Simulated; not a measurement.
{"material": "Si₀.₆₈₇₅Ge₀.₃₁₂₅/Si₀.₉₃₇₅Ge₀.₀₆₂₅ on Si(001)", "family": "junctions of silicon, germanium and tin", "design": {"substrate": "Si", "face": "001", "first": "Si0.6875Ge0.3125", "second": "Si0.9375Ge0.0625"}, "junction": "Si₀.₆₈₇₅Ge₀.₃₁₂₅/Si₀.₉₃₇₅Ge₀.₀₆₂₅ on Si(001)", "substrate": "Si", "face": "001", "method": "VASP. Each layer is strained to the substrate's lattice and relaxed in r²SCAN+rVV10. Its band edges are HSE06's, plus the shift that spin–orbit coupling gives the valence edge in r²SCAN. A superlattice of the two, relaxed in r²SCAN, lines them up. An alloy's conduction edge is the centre of its lowest unfolded valley. Its valence edge comes from the centre of its cell's three top levels, split again by the standard three-band formula, with its parents' calculated splitting under this strain and the cell's own strength of spin–orbit coupling.", "check_against_measurements": {"summary": "Against 19 measured junctions on (001), the barrier for holes missed by 0.10 eV on average, which passed narrowly. Most were measured by only one laboratory each, 17 have pure silicon as one side, and only three differ in tin, by up to 10%. The four barriers for electrons all join silicon to alloys with at most 35% germanium, so those in germanium-rich or tin alloys are unchecked, as are junctions of germanium with its tin alloys, the (110) face and the gaps.", "properties": {"barrier for holes": {"bar": "met", "least_change_taken_as_resolved": "0.2 eV"}, "barrier for electrons": {"bar": "missed, with only four measured junctions against the six needed, though those were 0.05 eV off on average", "least_change_taken_as_resolved": "0.2 eV"}}}, "limits": "The atoms are at rest and the interfaces abrupt. Each layer is taken as coherent and uniform, whether or not it could be grown so. This method's gaps are mostly too small, by up to about 0.3 eV in cubic III–V compounds, 0.5 in cubic II–VI ones and 0.9 in ZnO, so it can close a narrow gap that is really open. Against the centre of the top levels in cells of 256 atoms, in r²SCAN without spin–orbit coupling, an alloy's valence edge was mostly within 0.04 eV, but up to 0.12 too low in alloys of very unlike anions, whose highest, partly localised level lay up to 0.18 above it. The small cell also mixes the valleys, so the conduction edge can lie 0.3 eV above the cell's lowest level, and is then uncertain by about 0.1.", "definition": "A barrier is the step in energy that a carrier meets in passing from the first layer into the second, as the mean of the superlattice's two interfaces. For electrons it is the second layer's conduction edge less the first's, and for holes the first layer's valence edge less the second's.", "barriers_eV": {"HSE06": {"electrons": -0.083, "holes": 0.238}, "HSE06 with spin–orbit coupling": {"electrons": -0.083, "holes": 0.261}}, "alignment_as_calculated": "of type II, with electrons in the second layer and holes in the first, whose edges lie 0.81 eV apart, though its smaller barrier is near enough to zero for the method's error to change the type", "first_layer": {"material": "Si0.6875Ge0.3125", "cell": "one special quasirandom structure of 32 atoms", "unstrained_a_by_Vegards_law_A": 5.5, "mean_strain_in_plane_percent": -1.24, "strain_along_growth_axis_percent": 0.69, "mean_tensile_stress_in_plane_GPa": -2.0, "mean_bond_lengths_A": {"Ge–Ge": 2.417, "Si–Ge": 2.381, "Si–Si": 2.345}, "band_gap_eV": {"HSE06": 0.94, "HSE06 with spin–orbit coupling": 0.896}, "HSE06_valleys_above_conduction_edge_eV": {"Δ": [0.0, 0.0, 0.15], "X": [0.12, 0.11, 0.25], "L": [0.8, 0.81, 0.81, 0.8], "Γ": [2.15]}, "splitting_of_top_two_valence_bands_from_its_parents_under_this_strain_eV": 0.064, "small_cells_own_highest_level_above_the_valence_edge_eV": -0.001, "structure_before_relaxing": {"cell_A": [[7.682, 0.0, 0.0], [0.0, 7.682, 0.0], [0.0, 0.0, 11.129]], "symbols": ["Si", "Si", "Ge", "Si", "Ge", "Si", "Si", "Si", "Si", "Si", "Si", "Si", "Si", "Ge", "Si", "Si", "Ge", "Si", "Ge", "Si", "Si", "Si", "Si", "Si", "Si", "Ge", "Ge", "Ge", "Ge", "Ge", "Si", "Si"], "positions_A": [[0.0, 0.0, 0.696], [1.92, 0.0, 2.087], [1.92, 1.92, 3.478], [0.0, 1.92, 4.869], [0.0, 0.0, 6.26], [1.92, 0.0, 7.651], [1.92, 1.92, 9.043], [0.0, 1.92, 10.434], [0.0, 3.841, 0.696], [1.92, 3.841, 2.087], [1.92, 5.762, 3.478], [0.0, 5.762, 4.869], [0.0, 3.841, 6.26], [1.92, 3.841, 7.651], [1.92, 5.762, 9.043], [0.0, 5.762, 10.434], [3.841, 0.0, 0.696], [5.762, 0.0, 2.087], [5.762, 1.92, 3.478], [3.841, 1.92, 4.869], [3.841, 0.0, 6.26], [5.762, 0.0, 7.651], [5.762, 1.92, 9.043], [3.841, 1.92, 10.434], [3.841, 3.841, 0.696], [5.762, 3.841, 2.087], [5.762, 5.762, 3.478], [3.841, 5.762, 4.869], [3.841, 3.841, 6.26], [5.762, 3.841, 7.651], [5.762, 5.762, 9.043], [3.841, 5.762, 10.434]]}, "structure_after_relaxing": {"cell_A": [[7.682, 0.0, 0.0], [0.0, 7.682, 0.0], [0.0, 0.0, 11.075]], "symbols": ["Si", "Si", "Ge", "Si", "Ge", "Si", "Si", "Si", "Si", "Si", "Si", "Si", "Si", "Ge", "Si", "Si", "Ge", "Si", "Ge", "Si", "Si", "Si", "Si", "Si", "Si", "Ge", "Ge", "Ge", "Ge", "Ge", "Si", "Si"], "positions_A": [[0.004, 0.001, 0.683], [1.889, -0.02, 2.068], [1.917, 1.92, 3.451], [0.005, 1.936, 4.865], [0.007, -0.003, 6.252], [1.94, 0.004, 7.65], [1.914, 1.896, 9.023], [0.007, 1.907, 10.388], [0.027, 3.84, 0.651], [1.919, 3.86, 2.045], [1.892, 5.761, 3.428], [0.029, 5.745, 4.845], [0.005, 3.844, 6.205], [1.888, 3.838, 7.645], [1.917, 5.787, 9.018], [0.003, 5.776, 10.384], [3.837, -0.004, 0.689], [5.793, 0.004, 2.048], [5.765, 1.894, 3.474], [3.836, 1.886, 4.861], [3.834, 0.021, 6.273], [5.742, 0.0, 7.646], [5.768, 1.901, 9.028], [3.833, 1.936, 10.369], [3.811, 3.844, 0.655], [5.76, 3.836, 2.023], [5.791, 5.785, 3.45], [3.811, 5.799, 4.839], [3.839, 3.821, 6.224], [5.796, 3.842, 7.639], [5.765, 5.783, 9.023], [3.837, 5.745, 10.363]]}}, "second_layer": {"material": "Si0.9375Ge0.0625", "cell": "one special quasirandom structure of 32 atoms", "unstrained_a_by_Vegards_law_A": 5.445, "mean_strain_in_plane_percent": -0.24, "strain_along_growth_axis_percent": 0.15, "mean_tensile_stress_in_plane_GPa": -0.4, "mean_bond_lengths_A": {"Si–Ge": 2.383, "Si–Si": 2.351}, "band_gap_eV": {"HSE06": 1.095, "HSE06 with spin–orbit coupling": 1.073}, "HSE06_valleys_above_conduction_edge_eV": {"Δ": [0.0, 0.0, 0.03], "X": [0.13, 0.11, 0.15], "L": [1.04, 1.04, 1.04, 1.04], "Γ": [2.16]}, "splitting_of_top_two_valence_bands_from_its_parents_under_this_strain_eV": 0.018, "small_cells_own_highest_level_above_the_valence_edge_eV": -0.0, "structure_before_relaxing": {"cell_A": [[7.682, 0.0, 0.0], [0.0, 7.682, 0.0], [0.0, 0.0, 10.914]], "symbols": ["Si", "Si", "Si", "Si", "Si", "Si", "Si", "Si", "Si", "Si", "Si", "Si", "Si", "Si", "Si", "Si", "Si", "Si", "Si", "Si", "Si", "Ge", "Si", "Si", "Si", "Si", "Si", "Si", "Si", "Si", "Si", "Ge"], "positions_A": [[0.0, 0.0, 0.682], [1.92, 0.0, 2.046], [1.92, 1.92, 3.411], [0.0, 1.92, 4.775], [0.0, 0.0, 6.139], [1.92, 0.0, 7.504], [1.92, 1.92, 8.868], [0.0, 1.92, 10.232], [0.0, 3.841, 0.682], [1.92, 3.841, 2.046], [1.92, 5.762, 3.411], [0.0, 5.762, 4.775], [0.0, 3.841, 6.139], [1.92, 3.841, 7.504], [1.92, 5.762, 8.868], [0.0, 5.762, 10.232], [3.841, 0.0, 0.682], [5.762, 0.0, 2.046], [5.762, 1.92, 3.411], [3.841, 1.92, 4.775], [3.841, 0.0, 6.139], [5.762, 0.0, 7.504], [5.762, 1.92, 8.868], [3.841, 1.92, 10.232], [3.841, 3.841, 0.682], [5.762, 3.841, 2.046], [5.762, 5.762, 3.411], [3.841, 5.762, 4.775], [3.841, 3.841, 6.139], [5.762, 3.841, 7.504], [5.762, 5.762, 8.868], [3.841, 5.762, 10.232]]}, "structure_after_relaxing": {"cell_A": [[7.682, 0.0, 0.0], [0.0, 7.682, 0.0], [0.0, 0.0, 10.907]], "symbols": ["Si", "Si", "Si", "Si", "Si", "Si", "Si", "Si", "Si", "Si", "Si", "Si", "Si", "Si", "Si", "Si", "Si", "Si", "Si", "Si", "Si", "Ge", "Si", "Si", "Si", "Si", "Si", "Si", "Si", "Si", "Si", "Ge"], "positions_A": [[-0.0, 0.001, 0.68], [1.917, 0.004, 2.049], [1.917, 1.924, 3.408], [0.003, 1.924, 4.767], [0.023, 0.004, 6.111], [1.917, 0.003, 7.493], [1.92, 1.921, 8.862], [0.003, 1.924, 10.229], [0.004, 3.84, 0.685], [1.917, 3.838, 2.049], [1.921, 5.758, 3.403], [0.003, 5.758, 4.766], [0.001, 3.837, 6.131], [1.917, 3.838, 7.494], [1.898, 5.761, 8.842], [0.004, 5.758, 10.229], [3.841, 0.023, 0.701], [5.765, 0.004, 2.05], [5.765, 1.92, 3.414], [3.837, 1.924, 4.768], [3.817, -0.0, 6.116], [5.765, 0.003, 7.493], [5.762, 1.943, 8.881], [3.838, 1.924, 10.23], [3.838, 3.818, 0.706], [5.765, 3.838, 2.05], [5.761, 5.762, 3.408], [3.837, 5.758, 4.767], [3.84, 3.841, 6.136], [5.765, 3.837, 7.495], [5.785, 5.738, 8.862], [3.838, 5.758, 10.23]]}}, "superlattice_before_relaxing": {"cell_A": [[7.682, 0.0, 0.0], [0.0, 7.682, 0.0], [0.0, 0.0, 32.973]], "symbols": ["Si", "Si", "Ge", "Si", "Ge", "Si", "Si", "Si", "Si", "Si", "Si", "Si", "Si", "Ge", "Si", "Si", "Ge", "Si", "Ge", "Si", "Si", "Si", "Si", "Si", "Si", "Ge", "Ge", "Ge", "Ge", "Ge", "Si", "Si", "Si", "Si", "Ge", "Si", "Si", "Si", "Si", "Si", "Ge", "Si", "Ge", "Si", "Si", "Ge", "Ge", "Ge", "Si", "Si", "Si", "Si", "Si", "Si", "Si", "Si", "Si", "Si", "Si", "Si", "Si", "Si", "Si", "Si", "Si", "Si", "Si", "Si", "Si", "Ge", "Si", "Si", "Si", "Si", "Si", "Si", "Si", "Si", "Si", "Ge", "Si", "Si", "Si", "Si", "Si", "Si", "Si", "Si", "Si", "Si", "Si", "Si", "Si", "Si", "Si", "Si"], "positions_A": [[0.004, 0.001, 0.683], [1.889, 7.662, 2.068], [1.917, 1.92, 3.451], [0.005, 1.936, 4.865], [0.007, 7.679, 6.252], [1.94, 0.004, 7.65], [1.914, 1.896, 9.023], [0.007, 1.907, 10.388], [0.027, 3.84, 0.651], [1.919, 3.86, 2.045], [1.892, 5.761, 3.428], [0.029, 5.745, 4.845], [0.005, 3.844, 6.205], [1.888, 3.838, 7.645], [1.917, 5.787, 9.018], [0.003, 5.776, 10.384], [3.837, 7.678, 0.689], [5.793, 0.004, 2.048], [5.765, 1.894, 3.474], [3.836, 1.886, 4.861], [3.834, 0.021, 6.273], [5.742, 0.0, 7.646], [5.768, 1.901, 9.028], [3.833, 1.936, 10.369], [3.811, 3.844, 0.655], [5.76, 3.836, 2.023], [5.791, 5.785, 3.45], [3.811, 5.799, 4.839], [3.839, 3.821, 6.224], [5.796, 3.842, 7.639], [5.765, 5.783, 9.023], [3.837, 5.745, 10.363], [0.004, 0.001, 11.758], [1.889, 7.662, 13.143], [1.917, 1.92, 14.526], [0.005, 1.936, 15.94], [0.027, 3.84, 11.727], [1.919, 3.86, 13.121], [1.892, 5.761, 14.504], [0.029, 5.745, 15.92], [3.837, 7.678, 11.764], [5.793, 0.004, 13.123], [5.765, 1.894, 14.549], [3.836, 1.886, 15.936], [3.811, 3.844, 11.731], [5.76, 3.836, 13.099], [5.791, 5.785, 14.525], [3.811, 5.799, 15.914], [7.682, 0.001, 17.293], [1.917, 0.004, 18.662], [1.917, 1.924, 20.021], [0.003, 1.924, 21.38], [0.023, 0.004, 22.724], [1.917, 0.003, 24.106], [1.92, 1.921, 25.475], [0.003, 1.924, 26.842], [0.004, 3.84, 17.299], [1.917, 3.838, 18.662], [1.921, 5.758, 20.016], [0.003, 5.758, 21.379], [0.001, 3.837, 22.744], [1.917, 3.838, 24.107], [1.898, 5.761, 25.455], [0.004, 5.758, 26.842], [3.841, 0.023, 17.314], [5.765, 0.004, 18.663], [5.765, 1.92, 20.027], [3.837, 1.924, 21.381], [3.817, 7.682, 22.729], [5.765, 0.003, 24.106], [5.762, 1.943, 25.494], [3.838, 1.924, 26.843], [3.838, 3.818, 17.319], [5.765, 3.838, 18.663], [5.761, 5.762, 20.021], [3.837, 5.758, 21.38], [3.84, 3.841, 22.749], [5.765, 3.837, 24.108], [5.785, 5.738, 25.475], [3.838, 5.758, 26.843], [7.682, 0.001, 28.2], [1.917, 0.004, 29.569], [1.917, 1.924, 30.928], [0.003, 1.924, 32.287], [0.004, 3.84, 28.205], [1.917, 3.838, 29.569], [1.921, 5.758, 30.922], [0.003, 5.758, 32.286], [3.841, 0.023, 28.22], [5.765, 0.004, 29.569], [5.765, 1.92, 30.934], [3.837, 1.924, 32.287], [3.838, 3.818, 28.225], [5.765, 3.838, 29.57], [5.761, 5.762, 30.928], [3.837, 5.758, 32.287]]}, "superlattice_after_relaxing": {"cell_A": [[7.682, 0.0, 0.0], [0.0, 7.682, 0.0], [0.0, 0.0, 32.973]], "symbols": ["Si", "Si", "Ge", "Si", "Ge", "Si", "Si", "Si", "Si", "Si", "Si", "Si", "Si", "Ge", "Si", "Si", "Ge", "Si", "Ge", "Si", "Si", "Si", "Si", "Si", "Si", "Ge", "Ge", "Ge", "Ge", "Ge", "Si", "Si", "Si", "Si", "Ge", "Si", "Si", "Si", "Si", "Si", "Ge", "Si", "Ge", "Si", "Si", "Ge", "Ge", "Ge", "Si", "Si", "Si", "Si", "Si", "Si", "Si", "Si", "Si", "Si", "Si", "Si", "Si", "Si", "Si", "Si", "Si", "Si", "Si", "Si", "Si", "Ge", "Si", "Si", "Si", "Si", "Si", "Si", "Si", "Si", "Si", "Ge", "Si", "Si", "Si", "Si", "Si", "Si", "Si", "Si", "Si", "Si", "Si", "Si", "Si", "Si", "Si", "Si"], "positions_A": [[0.005, -0.0, 0.672], [1.886, 7.662, 2.066], [1.916, 1.918, 3.454], [0.005, 1.935, 4.869], [0.007, 7.679, 6.258], [1.94, 0.004, 7.656], [1.914, 1.895, 9.029], [0.007, 1.905, 10.394], [0.028, 3.841, 0.664], [1.921, 3.86, 2.053], [1.891, 5.763, 3.431], [0.029, 5.747, 4.849], [0.005, 3.844, 6.208], [1.888, 3.838, 7.651], [1.917, 5.788, 9.024], [0.004, 5.778, 10.389], [3.836, 7.677, 0.688], [5.796, 0.003, 2.044], [5.766, 1.892, 3.476], [3.836, 1.883, 4.865], [3.834, 0.022, 6.279], [5.742, 0.001, 7.652], [5.768, 1.9, 9.034], [3.833, 1.936, 10.374], [3.81, 3.845, 0.659], [5.758, 3.836, 2.029], [5.792, 5.788, 3.453], [3.811, 5.802, 4.842], [3.838, 3.82, 6.228], [5.796, 3.842, 7.645], [5.765, 5.784, 9.029], [3.837, 5.746, 10.369], [0.005, 0.001, 11.769], [1.891, 7.662, 13.155], [1.916, 1.927, 14.534], [0.006, 1.924, 15.955], [0.028, 3.841, 11.726], [1.916, 3.861, 13.121], [1.891, 5.755, 14.512], [0.03, 5.758, 15.933], [3.837, 7.679, 11.772], [5.791, 0.005, 13.135], [5.766, 1.901, 14.558], [3.836, 1.919, 15.948], [3.811, 3.844, 11.735], [5.764, 3.836, 13.098], [5.793, 5.78, 14.533], [3.811, 5.768, 15.924], [7.693, -0.004, 17.296], [1.916, 0.004, 18.673], [1.918, 1.927, 20.021], [0.002, 1.924, 21.374], [0.023, 0.004, 22.718], [1.917, 0.004, 24.1], [1.92, 1.92, 25.47], [0.003, 1.923, 26.836], [0.004, 3.845, 17.298], [1.921, 3.838, 18.657], [1.922, 5.755, 20.016], [0.003, 5.757, 21.376], [-0.001, 3.837, 22.74], [1.917, 3.837, 24.102], [1.897, 5.761, 25.449], [0.003, 5.758, 26.836], [3.832, 0.021, 17.318], [5.767, -0.002, 18.655], [5.764, 1.92, 20.016], [3.84, 1.925, 21.376], [3.817, 7.682, 22.724], [5.764, 0.003, 24.102], [5.761, 1.944, 25.491], [3.837, 1.924, 26.839], [3.839, 3.823, 17.308], [5.762, 3.843, 18.657], [5.761, 5.762, 20.02], [3.838, 5.757, 21.378], [3.841, 3.84, 22.746], [5.765, 3.837, 24.103], [5.785, 5.737, 25.47], [3.838, 5.757, 26.839], [7.679, 0.001, 28.193], [1.915, 0.003, 29.554], [1.912, 1.917, 30.916], [0.009, 1.92, 32.288], [0.004, 3.839, 28.197], [1.913, 3.837, 29.565], [1.916, 5.764, 30.91], [0.004, 5.762, 32.28], [3.843, 0.024, 28.216], [5.766, 0.005, 29.567], [5.769, 1.924, 30.932], [3.831, 1.938, 32.269], [3.836, 3.816, 28.223], [5.768, 3.835, 29.561], [5.765, 5.757, 30.917], [3.836, 5.743, 32.26]]}, "run_times": ["r²SCAN+rVV10 relaxation of a strained layer in VASP, 2 runs (32 atoms): 777 to 845 s each on 16 vCPUs (AMD EPYC).", "r²SCAN and HSE06 levels of a strained layer in VASP, 2 runs (32 atoms): 437 to 1,173 s each on 16 vCPUs (AMD EPYC).", "r²SCAN levels of a strained layer, without and with spin–orbit coupling, in VASP, 2 runs (32 atoms): 232 to 397 s each on 16 vCPUs (AMD EPYC, Intel Xeon).", "r²SCAN relaxation of the superlattice in VASP (96 atoms): 354 s on 60 vCPUs (AMD EPYC)."]}